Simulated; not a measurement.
{"formula": "Ba2PtAu3Ga4", "space_group": "P-4m2", "property": "Mössbauer parameters", "of": {"nucleus": "197Au"}, "method": {"name": "r²SCAN", "program": "dft", "known_error": "Those of linear gold(I) were 11 to 38% too small, and those of square-planar gold(III) up to 1.9 mm/s off, most of all where the measured one is near zero."}, "notes": ["Spin–orbit coupling is left out, which can move the gradients at and beside Pt and Au. In our tests it moved some heavy elements' by next to nothing, and Bi's in Bi₂Se₃ by over half.", "The line was fitted to shifts from −1.47 to +2.45 mm/s, so one outside that range may be further off."], "caution": "Some of these results are doubtful; see the notes after them.", "values": {"sites": {"Au1": {"isomer_shift_mm_per_s": null, "quadrupole_splitting_mm_per_s": 2.15, "Vzz_1e21_V_per_m2": 20.3, "asymmetry": 0, "Vzz_axis": "along c"}, "Au2": {"isomer_shift_mm_per_s": null, "quadrupole_splitting_mm_per_s": -0.31, "Vzz_1e21_V_per_m2": -2.9, "asymmetry": 0.2, "Vzz_axis": "along c (towards a neighbouring Ga)"}}}, "structure": {"cell": {"a": 4.621, "c": 10.47}, "sites": [["Ba", "2g", 0, 0.5, 0.2482], ["Pt", "1a", 0, 0, 0], ["Au", "1b", 0.5, 0.5, 0], ["Au", "2g", 0, 0.5, 0.6278], ["Ga", "1c", 0.5, 0.5, 0.5], ["Ga", "1d", 0, 0, 0.5], ["Ga", "2g", 0, 0.5, 0.8866]], "relaxed_in": "r²SCAN", "starting_structure": "a calculated one from the Alexandria database"}, "ground_state": {"method": "r²SCAN", "program": "dft", "energy_above_hull_meV_per_atom": 23, "magnetic_order": "none"}, "notes_on_the_results": {"notes": ["The parameters are for atoms at rest. Velocities are for the γ ray of 77.3 keV. The splitting has the sign of eQVzz, for the ground level's tabulated quadrupole moment Q of +547 mb (Stone, IAEA, INDC(NDS)-0833, 2021). A site's number counts its element's sites in the structure's order.", "At Au1 the isomer shift comes out as +4.23 mm/s.", "At Au2 the isomer shift comes out as +4.60 mm/s.", "At Au2, a coarser mesh of k-points changes the quadrupole splitting by 0.02 mm/s.", "By Löwdin's projections in the DFT code, Au1's d orbitals hold 9.60 electrons, and dxy + dx²−y² − (dxz + dyz)/2 − dz² is −0.02, with z along the axis of Vzz; Au2's d orbitals hold 9.57 electrons, and dxy + dx²−y² − (dxz + dyz)/2 − dz² is −0.03, with z along the axis of Vzz. These counts move charge from anions to cations, so they compare only between sites with like neighbours, and to about 0.03 electron. A positive imbalance makes Vzz more positive, but uneven p orbitals, which aren't counted, often outweigh it.", "The isomer shift is against a source in Pt, from the density at the nucleus by a straight line that is fitted to the measured shifts of 12 sites. It misses those by nearly a fifth of their range, so the shift isn't given as a value."]}, "run_times": {"this_property": ["r²SCAN single point with electric field gradients (10 atoms, 1,800 k-points): 2.0 min on 4 vCPUs (Intel Xeon).", "r²SCAN single point with electric field gradients on a coarser k-mesh as a check (10 atoms, 784 k-points): 34 s on 4 vCPUs (Intel Xeon).", "r²SCAN single point (10 atoms, 384 k-points): 39 s on 4 vCPUs (AMD EPYC).", "Together these used 13 vCPU-minutes."]}}